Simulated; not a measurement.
{"formula": "AgPt(PO4)2", "space_group": "P-1", "property": "electric field gradients and quadrupole couplings", "method": {"name": "r²SCAN", "program": "dft", "known_error": "In our tests on 74 crystals, none a known magnet or with a U, 83 quadrupole couplings lay typically 10% from the measured ones, but small ones can be far off, and in four salts with nearly degenerate d orbitals Fe's Mössbauer splittings were mostly 1.6 to 3 times too large."}, "notes": ["The gradients are for atoms at rest. Vzz is the tensor's principal value of largest size. A coupling is the size of eQVzz/h, for the isotope's tabulated quadrupole moment Q (Stone, IAEA, INDC(NDS)-0833, 2021). A site's number counts its element's sites in the structure's order.", "Spin–orbit coupling is left out, which can move the gradients at and beside Pt. In our tests it moved some heavy elements' by next to nothing, and Bi's in Bi₂Se₃ by over half.", "The gradients are those of the magnetic state, whose order, uneven filling of the orbitals or slight distortion can give a site a gradient or an asymmetry that the structure's symmetry forbids. Where it makes a site's atoms differ, the largest is given. An NQR line leaves out the hyperfine field of that order, which would split it.", "The remaining notes are on the crystal's structure and ground state.", "Without a U, r²SCAN can turn an insulating oxide or halide with moments into a metal.", "r²SCAN can give a metal moments that are too large, or that the real one lacks, and can choose the wrong order."], "caution": "Some of these results are doubtful; see the notes after them.", "structure": {"cell": {"a": 4.713, "b": 4.726, "c": 8.171, "alpha": 82.71, "beta": 83.36, "gamma": 60.84}, "sites": [["Ag", "1a", 0, 0, 0], ["Pt", "1h", 0.5, 0.5, 0.5], ["P", "2i", 0.1908, 0.1983, 0.2935], ["O", "2i", 0.1309, 0.5119, 0.6471], ["O", "2i", 0.1968, 0.872, 0.3575], ["O", "2i", 0.2187, 0.2175, 0.1054], ["O", "2i", 0.4864, 0.2103, 0.35]], "relaxed_in": "r²SCAN", "starting_structure": "a calculated one from the Alexandria database"}, "values": {"sites": {"Ag": {"Vzz_1e21_V_per_m2": -11.6, "asymmetry": 0.27}, "Pt": {"Vzz_1e21_V_per_m2": null}, "P": {"Vzz_1e21_V_per_m2": -2.41, "asymmetry": 0.32}, "O1": {"Vzz_1e21_V_per_m2": 13.6, "asymmetry": 0.55, "Vzz_axis": "at 29° to its shortest bond (to P)", "isotope": "17O", "quadrupole_coupling_size_MHz": 8.4, "highest_NQR_line_MHz": 2.39}, "O2": {"Vzz_1e21_V_per_m2": 13.1, "asymmetry": 0.52, "Vzz_axis": "at 30° to its shortest bond (to P)", "isotope": "17O", "quadrupole_coupling_size_MHz": 8.09, "highest_NQR_line_MHz": 2.32}, "O3": {"Vzz_1e21_V_per_m2": -8.36, "asymmetry": 0.77, "Vzz_axis": "at 89° to its shortest bond (to P)", "isotope": "17O", "quadrupole_coupling_size_MHz": 5.17, "highest_NQR_line_MHz": 1.42}, "O4": {"Vzz_1e21_V_per_m2": 12.9, "asymmetry": 0.48, "Vzz_axis": "at 30° to its shortest bond (to P)", "isotope": "17O", "quadrupole_coupling_size_MHz": 7.96, "highest_NQR_line_MHz": 2.29}}}, "ground_state": {"method": "r²SCAN", "program": "dft", "energy_above_hull_meV_per_atom": 64, "magnetic_order": "ferromagnetic"}, "notes_on_the_results": {"notes": ["In 10²¹ V/m², Vzz comes out as +6.36 (asymmetry 0.71) at Pt. That isn't given as a value, since it's what is left of large parts that cancel, on which our codes have disagreed.", "By Löwdin's projections, O1's p orbital along the axis of Vzz holds 1.47 electrons, and the two across it 1.78 each on average; O2's p orbital along the axis of Vzz holds 1.47 electrons, and the two across it 1.77 each on average; O4's p orbital along the axis of Vzz holds 1.47 electrons, and the two across it 1.77 each on average. These counts move charge from anions to cations, so they compare only between sites with like neighbours, and to about 0.03 electron. In our tests such counts followed large changes of a gradient, but not always those of about 10%.", "At Ag and P, a coarser mesh of k-points may change the gradient by up to a quarter, or by 0.04 × 10²¹ V/m² where it is small.", "The remaining notes are on the crystal's structure and ground state.", "The crystal's relaxation began in space group R-3 with 12 atoms in the primitive cell, and didn't keep that symmetry.", "The ground state's Fermi level lies about 0.3 eV below a gap of about 2.4 eV, with 1 hole between them for every 12 atoms.", "Spin–orbit coupling takes the ground state's density of states at the Fermi level from 0.27 to 0.34 per eV per atom."]}, "run_times": {"this_property": ["r²SCAN single point with electric field gradients, 2 runs (12 atoms, spin-polarised): 65 s (594 k-points) and 2.7 min (1,274 k-points) on 16 vCPUs (AMD EPYC).", "r²SCAN single point (12 atoms, 594 k-points, spin-polarised): 74 s on 16 vCPUs (AMD EPYC).", "Together these used 80 vCPU-minutes."]}}